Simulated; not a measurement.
{"series": "cyclo[C(CH2O)CHCHCHCH]*, on the clean faces of conductors", "what_changes": "the face", "about": "These values are gathered from the members' own records, and the series may have further members that aren't given here. A pair of members is compared in the methods that have both. The methods disagree on it if two put it in opposite orders, each by more than any stated margin, and it's otherwise too close to tell if one is within that margin. Signs are counted likewise. A percentage is null where the mean size is within the margin. Agreement between methods doesn't show that they're right.", "quantities": [{"quantity": "the energy of H2O(g) + 6 CH4(g) → cyclo[C(CH2O)CHCHCHCH]* + 10 H2(g), in eV", "methods_and_checks": ["Plane-wave PAW DFT. rev-vdW-DF2 made the structures and vibrations, from starts that learned potentials proposed, and r²SCAN+rVV10, optB88-vdW and RPBE are single points on those structures. optB88-vdW is close kin to rev-vdW-DF2, so their agreement shows little, and RPBE has no dispersion, so it binds large fragments too weakly. A star marks what is adsorbed. Each fragment is alone in its cell on a clean face, where a film that grows is crowded and rough. Energies are electronic, with no zero-point energy unless they say so. Against 9 binding energies of H, O and small molecules on Ru, Rh and Ir, derived from measurements, the mean absolute error was 0.33 eV (29% of the mean size) in rev-vdW-DF2, 0.49 (43%) in r²SCAN+rVV10, 0.33 (29%) in optB88-vdW and 0.29 (25%) in RPBE. In rev-vdW-DF2, all of them were too strong. RPBE's error is mostly that of NH₃ and two alkanes, which it binds too weakly or not at all. In rev-vdW-DF2, 7 differences between them of over 0.2 eV (0.61 on average) were 25% off, and 100% had the right sign. So rev-vdW-DF2 missed our pass mark (0.2 eV and 25%, with differences under 50% off and 85% right in sign). Trends between faces are barely tested. No measured case had a halogen, a precursor or a large ligand, or was on Mo or a compound."], "members": [{"member": "Ir(100)", "rev-vdW-DF2": 4.04, "r²SCAN+rVV10": 4.49, "optB88-vdW": 4.13, "RPBE": 6.78}, {"member": "Pt(111)", "rev-vdW-DF2": 6.0, "r²SCAN+rVV10": 6.44, "optB88-vdW": 6.08, "RPBE": 8.72}, {"member": "Rh(100)", "rev-vdW-DF2": 4.34, "r²SCAN+rVV10": 4.82, "optB88-vdW": 4.37, "RPBE": 7.09}], "agreement": {"margin": 0.05, "all methods but RPBE": {"on_each_member's_sign": {"agree": 3, "disagree": 0}, "on_each_pair's_order": {"agree": 3, "disagree": 0}}, "all methods": {"on_each_member's_sign": {"agree": 3, "disagree": 0}, "on_each_pair's_order": {"agree": 3, "disagree": 0}}, "r²SCAN+rVV10 against rev-vdW-DF2": {"on_each_member's_sign": {"agree": 3, "disagree": 0}, "on_each_pair's_order": {"agree": 3, "disagree": 0}, "mean_difference": 0.457, "mean_absolute_difference_as_percent_of_the_mean_size": 9.5, "mean_absolute_difference_in_changes_between_members_as_percent_of_their_mean_size": 2.0}, "optB88-vdW against rev-vdW-DF2": {"on_each_member's_sign": {"agree": 3, "disagree": 0}, "on_each_pair's_order": {"agree": 3, "disagree": 0}, "mean_difference": 0.0667, "mean_absolute_difference_as_percent_of_the_mean_size": 1.4, "mean_absolute_difference_in_changes_between_members_as_percent_of_their_mean_size": 3.1}, "RPBE against rev-vdW-DF2": {"on_each_member's_sign": {"agree": 3, "disagree": 0}, "on_each_pair's_order": {"agree": 3, "disagree": 0}, "mean_difference": 2.74, "mean_absolute_difference_as_percent_of_the_mean_size": 57.1, "mean_absolute_difference_in_changes_between_members_as_percent_of_their_mean_size": 1.5}}}]}